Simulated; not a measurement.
{"formula": "CaMo2O4", "space_group": "Cmcm", "property": "effective masses", "method": {"name": "r²SCAN+U without spin–orbit coupling or phonons, as the bare bands' conductivity masses, averaged over each edge's carriers at 300 K", "program": "The DFT code and BoltzTraP2 26.3.1"}, "notes": ["A carrier's mass is the harmonic mean over directions.", "The distance to the next band is the least at one k-point, among the states within 0.1 eV of the edge.", "The masses are averaged over magnetic domains.", "The moments are held in their order, which a real crystal may have lost at 300 K. Another order, even of nearly the same energy, can halve or double a heavy mass.", "These masses can depend strongly on the U, and with the same U two codes differed by a quarter in one of our tests. Real carriers in such a crystal may hop as small polarons, which are left out.", "The remaining notes are on the crystal's structure and ground state.", "The gap in r²SCAN+U may be too narrow, but a U on Mo or W can also open a gap in a crystal that is really a metal.", "r²SCAN+U can choose the wrong magnetic order, or give one to a crystal that really has none."], "caution": "Some of these results are doubtful; see the notes after them.", "values": {"electron_mass_mₑ": 1.9, "electron_masses_by_direction_mₑ": {"along a": 0.99, "along b": 3.4, "along c": 3.7}, "electron_density_of_states_mass_mₑ": 4.9, "effective_density_of_conduction_states_at_300_K_per_cm3": 2.7e+20, "distance_to_the_next_conduction_band_of_its_spin_eV": 0.0, "hole_mass_mₑ": 4.9, "hole_masses_by_direction_mₑ": {"along c": 2.5, "along a": 6.3, "along b": 20}, "hole_density_of_states_mass_mₑ": 5.2, "effective_density_of_valence_states_at_300_K_per_cm3": 2.9e+20, "distance_to_the_next_valence_band_of_its_spin_eV": 0.04}, "structure": {"cell": {"a": 3.128, "b": 10.342, "c": 10.38}, "sites": [["Ca", "4c", 0, 0.1157, 0.25], ["Mo", "8f", 0, 0.3685, 0.0698], ["O", "4a", 0, 0, 0], ["O", "4c", 0, 0.457, 0.25], ["O", "8f", 0, 0.2673, 0.6121]], "relaxed_in": "r²SCAN+U (U = 2.7 eV on Mo)", "starting_structure": "a calculated one from the Materials Project"}, "ground_state": {"method": "r²SCAN+U", "program": "dft", "energy_above_hull_meV_per_atom": 31, "magnetic_order": "antiferromagnetic"}, "notes_on_the_results": {"notes": ["The magnetic cell is twice as large as the crystal's primitive cell. That folds the bands, so the next band can be the same one, brought from another wavevector.", "The remaining notes are on the crystal's structure and ground state.", "The crystal lies 31 meV per atom above another structure of this formula, one from the Materials Project in space group Pnma.", "In its magnetic order, a distortion strains the crystal by up to 0.3% and shifts atoms by up to 0.02 Å, which is averaged out in the structure that is given.", "A U works against bonds between atoms of Mo or W, and favours moments in their place. In this crystal, atoms of Mo or W have moments, and their polyhedra share edges or faces. Not all such neighbours really bond. But if these do, their moments, their couplings and the gap may be false, and a form with shorter bonds may be more stable. An oxide may also seem much more stable than it is: of 36 with such moments, the U lowered the energy above the hull in 28, and by over 100 meV per atom in 11."], "on_the_method": {"known_error": "We have no test on magnets or on bands as narrow as its holes', whose masses depend strongly on the functional and the U, and whose real carriers often hop as small polarons."}}, "run_times": {"this_property": ["r²SCAN+U single point with band energies, 7 runs (28 atoms, 126 k-points, spin-polarised): from 25 s (bands at 1 k-point) to 95 s (bands at 320 k-points) on 16 vCPUs (AMD EPYC), summing to 7.2 min.", "BoltzTraP2, band interpolation and Boltzmann transport (28 atoms, 24 bands, 644 irreducible k-points): 40 s on 4 vCPUs (AMD EPYC).", "Together these used 2.0 vCPU-hours."]}}